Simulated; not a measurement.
{"formula": "RhPtSi", "space_group": "F-43m", "property": "plasma frequency and Fermi velocity", "method": {"name": "r²SCAN", "program": "The DFT code and BoltzTraP2 26.3.1", "known_error": "In our tests on 28 metals, its plasma frequencies missed the measured ones by 13% in the median and were mostly too high, most of all in the magnets Fe and FeSn, at 1.7 and 2.6 times the measured."}, "notes": ["BoltzTraP2 interpolated the bands from 165 irreducible k-points. The sums over the Fermi surface are at 300 K, without spin–orbit coupling. The plasma frequency is Drude's, unscreened. All electrons are taken to have one mean free path λ, which isn't calculated. Correlations that make electrons heavier are left out."], "structure": {"cell": {"a": 5.62}, "sites": [["Rh", "4a", 0, 0, 0], ["Pt", "4b", 0.5, 0.5, 0.5], ["Si", "4c", 0.25, 0.25, 0.25]], "relaxed_in": "r²SCAN", "starting_structure": "a calculated one from the Open Quantum Materials Database"}, "values": {"plasma_frequency_eV": 7.19, "rms_fermi_velocity_1e5_m_per_s": 9.67, "resistivity_times_mean_free_path_1e-16_ohm_m2": 9.44}, "ground_state": {"method": "r²SCAN", "program": "dft", "energy_above_hull_meV_per_atom": 0, "magnetic_order": "none"}, "notes_on_the_results": {"notes": ["On their own k-mesh, these sums have 0.31 states per eV and atom at the Fermi level."]}, "run_times": {"this_property": ["r²SCAN single point with band energies, 3 runs (3 atoms, 1,024 k-points): from 7 s (bands at 72 k-points) to 13 s (bands at 165 k-points) on 4 vCPUs (AMD EPYC), summing to 31 s.", "BoltzTraP2, band interpolation and Boltzmann transport, 2 runs (3 atoms, 4 bands): 11 s (72 irreducible k-points) and 12 s (165 irreducible k-points) on 4 vCPUs (AMD EPYC).", "Together these used 3.6 vCPU-minutes."]}}